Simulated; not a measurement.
{"subject": "A step of wet etching: the Ge–Si bond of Ge(SiH₃)(OH)₂–SiH₃, attacked in water by HO₂⁻, as an oxidant, with 3 further water molecules", "context": "The cluster is a free molecule that stands for one site of SiGe, with no lattice to hold it. The etchant is met in the SC-1 clean. Clusters and etchants are crossed systematically, so this needn't be a workable etch, and one step's rate isn't a film's etch rate.", "cluster_smiles": "[OH][Ge:1]([OH])([SiH3])[SiH3:2]", "etchant_smiles": "[O-:3][OH:4]", "numbered_atoms": "1 is the centre, 2 leaves it, and 3 or an atom like it attacks, and parts from 4. Protons on N, O, S and halogens are free to move, so the names are of the starting forms.", "total_charge": -1, "method": {"search": "A learned potential (OrbMol-v2), with a correction for the solvent that we fitted to DFT, searched at random for the complexes, intermediates and saddles, with protons passing directly or by way of the other molecules. It kept only paths on which the named etchant breaks the named bond, though a water may bind the centre too, and which leave the cluster's other bonds whole. So an attack by another of the molecules, on another bond or on a capping group may be faster. Most of that search ran on a quicker network that we taught to copy the potential, which then refined the lowest. All structures are closed shells, so no path by way of radicals, or of the solid's own electrons and holes, was searched.", "structures_and_vibrations": "B3LYP-D4 in PySCF, in a C-PCM continuum of water with SMD's radii (but at least 2 Å for metals), then converged the lowest candidates, followed each saddle downhill to both its ends by relaxations in short steps, and gave the vibrations, by differences of its forces. Its basis is def2-SVP on H to F, and def2-TZVP on heavier atoms without the main groups' f functions, with diffuse functions on N, chalcogens and halogens. Every structure, vibration and energy here is from DFT or beyond. ", "energies": "Final energies are single points by PySCF, in the def2-TZVPD basis with density fitting, in SMD's continuum of water at 25 °C, with SMD18's radii for Br and I and at least 2 Å for each metal. Elements past Kr have def2's scalar-relativistic core potentials, and there is no other relativity, no spin–orbit coupling and no counterpoise correction. The second continuum is C-PCM, with 1.2 times the van der Waals radii (1.32 Å for H, and at least 2.4 Å for metals) and no surface tensions. The values in a vacuum are on the same structures. There most ions with two or more negative charges don't bind their last electrons, which only the basis holds in. CCSD(T) is a composite estimate of its basis limit in a vacuum, with ωB97M-V's solvation energy added: Hartree–Fock in quadruple zeta, MP2's correlation extrapolated from triple and quadruple zeta (both by PySCF), and Psi4's DLPNO-CCSD(T) less its local MP2 in triple zeta, with its normal cut-offs, but for a tight one on pairs and looser ones on triples. The bases are jun-cc-pV(n+d)Z for H, B to F and Al to Cl, cc-pwCVnZ for the d block, and aug-cc-pwCVnZ less its highest diffuse shell for the heavier p block, with core potentials from Cu on. The d block's outer cores and the heavier p block's d shells are correlated, and other cores are frozen. On 14 small reactions of ours, the local approximation was 0.014 eV (0.6% of their mean size) from canonical CCSD(T) on average, and at most 0.04 eV (3%), and bound every complex a little too weakly.", "charges_and_bond_orders": "Charges, Wiberg's bond orders (both in intrinsic atomic orbitals) and frontier levels are ωB97M-V's in SMD. Atoms are numbered by their lines in that point's own structure, and angles are in degrees.", "free_energies": "A free energy adds to each method's energy the zero-point and thermal terms of a rigid rotor and harmonic oscillator, with Grimme's free-rotor entropy for soft modes, at 1 mol/L. Each state is the lowest arrangement that was found for it, with no symmetry number or entropy of conformers, so values are for one bond. Changes of conformer and of hydrogen bonds, the moves of protons away from an intermediate's centre or within the reactants' and products' complexes, and a metal's uptake of water are all taken to be fast.", "barriers_and_rates": "The barrier is the largest rise in free energy along the path, from the separate reactants, their complex, or any intermediate that is reached before that rise's top. B3LYP-D4, with estimated thermal terms, judges which minima off the path are so reached. But where such a minimum seemed deep enough to raise the barrier, and its way in lay within about 30 kJ/mol of that top, ωB97M-V at 25 °C settles it for all methods. Every method's barrier is along the path that is lowest by ωB97M-V, which needn't be its own lowest. Rates are Eyring's, with no tunnelling or recrossing. The continuum is that of pure water at 25 °C at every temperature, which is a rough stand-in for a hot or concentrated bath, and its own entropy is counted in the energy. Bringing molecules together costs a gas's entropy here, so a barrier from the separate reactants probably grows too fast with temperature, by roughly 15 kJ/mol in 100 K, and these rates give no reliable activation energy."}, "known_errors": "These calculations missed their check against measurements, in every method. On 31 measured rates of molecules in water, ωB97M-V's barriers are 13 kJ/mol (17%) off on average, which is over a hundredfold in rate. It orders 49 of 53 clearly different pairs of molecules' rates rightly, but its differences are about as far off as the measured ones are large. Against 19 etch rates of Si, Ge and their compounds, each taken as one site's barrier, it's 27 kJ/mol (30%) off, and orders only 16 of 21 clear pairs rightly, so it doesn't predict selectivities. Its 22 activation energies are 30 kJ/mol (51%) too low on average. No molecule tested an oxidation, fluoride's attack on Si, or any bond of Si or Ge but Si–O, and nothing tested HfO₂, ZrO₂, a low-k film or any III–V compound but AlN. For bonds of Ge, ωB97M-V rightly makes SiGe slower than Si in TMAH, but with a barrier 40 kJ/mol (46%) too high. That of Ge in H₂O₂ is 57 (83%) too high, which wrongly makes it slower than Si there, though it really etches far faster. In our oxidations by peroxides, ωB97M-V is on average 14 kJ/mol (about 12% of the barrier) above CCSD(T) at 100 highest saddles whose O–O is over 1.7 Å, by up to 49, but on average level with it at 292 shorter ones. So a barrier with a long O–O is probably too high, and its choice between two mechanisms with unlike O–O lengths is unreliable. The products' complex is the lowest oxidised form that was found, which may lie further steps beyond the last saddle. In our own tests, three new searches in place of the one, with an earlier and less thorough way of following them up, moved 102 barriers by 4 kJ/mol (6%) on average, 13 of them by over 10, and by at most 26. Converging and vibrating the structures again in a triple-zeta basis on every atom moved 21 smaller cases' barriers by 1.2 kJ/mol (1.4%) on average, and by at most 4. The forces leave out the grid's response. Adding it, on a finer grid, moved 34 structures' free energies by 0.3 kJ/mol on average (0.4% of a typical barrier), and by at most 3.", "separate_reactants": {"about": "The zero of every level is the cluster alone at 1 mol/L, and the etchant together with its waters at 1 mol/L, each in the continuum. The etchant's waters are arranged as in a further search, for forms with fewer hydrogen bonds, whose softer vibrations lower the free energy. ", "cluster": {"centre": "Ge2", "centre's_charge": 0.85, "centre's_neighbours": [{"atoms": "Ge2–Si5", "group": "SiH₃, which leaves", "length_ang": 2.409, "bond_order": 0.93, "charge": 0.41}, {"atoms": "Ge2–O1", "group": "OH", "length_ang": 1.83, "bond_order": 0.74, "charge": -0.89, "hydrogen_bonds_accepted": 0, "angle_from_the_leaving_atom": 109}, {"atoms": "Ge2–O3", "group": "OH", "length_ang": 1.83, "bond_order": 0.74, "charge": -0.89, "hydrogen_bonds_accepted": 0, "angle_from_the_leaving_atom": 110}, {"atoms": "Ge2–Si4", "group": "SiH₃", "length_ang": 2.398, "bond_order": 0.96, "charge": 0.44, "angle_from_the_leaving_atom": 123}], "highest_filled_eV": -9.511, "lowest_empty_eV": 0.824}, "etchant_with_its_waters": {"molecules": "HO₂⁻ + 3 H₂O", "highest_filled_eV": -8.871, "imaginary_modes_counted_as_real_per_cm": ["54i"]}}, "mechanism": "oxidation in several steps", "lowest_path_found": [{"point": "the reactants' complex", "molecules": "GeSi₂H₈O₂ + HO₂⁻ + 3 H₂O", "free_energy_at_25_C_kJ_per_mol": {"r²SCAN-D4": 26.8, "LC-ωPBE-D3(BJ)": 39.9, "CCSD(T)": 40.5}, "centre": "Ge2", "centre's_charge": 0.85, "centre's_neighbours": [{"atoms": "Ge2–Si5", "group": "SiH₃, which leaves", "length_ang": 2.411, "bond_order": 0.93, "charge": 0.41}, {"atoms": "Ge2–O1", "group": "OH", "length_ang": 1.819, "bond_order": 0.77, "charge": -0.91, "hydrogen_bonds_accepted": 0, "angle_from_the_leaving_atom": 111}, {"atoms": "Ge2–O3", "group": "OH", "length_ang": 1.83, "bond_order": 0.74, "charge": -0.87, "hydrogen_bonds_accepted": 1, "angle_from_the_leaving_atom": 113}, {"atoms": "Ge2–Si4", "group": "SiH₃", "length_ang": 2.403, "bond_order": 0.95, "charge": 0.41, "angle_from_the_leaving_atom": 118}]}, {"point": "held point 1", "what": "No lower saddle was found for this part, in which Ge2–O7 forms. In its place this is the structure relaxed with Si5–O7 held apart, from which DFT falls to this part's other end when it's let go. But that descent doesn't close the held bond, and stops with those atoms still 3.16 Å apart.", "force_left_on_that_bond_eV_per_ang": 0.09, "free_energy_at_25_C_kJ_per_mol": {"r²SCAN-D4": 32.1, "LC-ωPBE-D3(BJ)": 42.1, "CCSD(T)": 40.8}, "centre": "Ge2", "centre's_charge": 0.84, "centre's_neighbours": [{"atoms": "Ge2–Si5", "group": "SiH₃, which leaves", "length_ang": 2.409, "bond_order": 0.94, "charge": 0.42}, {"atoms": "Ge2–O1", "group": "OH", "length_ang": 1.85, "bond_order": 0.69, "charge": -0.82, "hydrogen_bonds_accepted": 2, "angle_from_the_leaving_atom": 110}, {"atoms": "Ge2–O3", "group": "OH", "length_ang": 1.847, "bond_order": 0.72, "charge": -0.9, "hydrogen_bonds_accepted": 0, "angle_from_the_leaving_atom": 99}, {"atoms": "Ge2–Si4", "group": "SiH₃", "length_ang": 2.391, "bond_order": 0.94, "charge": 0.44, "angle_from_the_leaving_atom": 125}], "other_changing_bonds": [{"atoms": "Si5–O7", "length_ang": 3.767, "bond_order": 0}]}, {"point": "intermediate 1", "what": "an adduct", "molecules": "GeSi₂H₉O₄⁻ + 3 H₂O", "free_energy_at_25_C_kJ_per_mol": {"r²SCAN-D4": 16.2, "LC-ωPBE-D3(BJ)": 28.5, "CCSD(T)": 29.4}, "centre": "Ge2", "centre's_charge": 0.85, "centre's_neighbours": [{"atoms": "Ge2–Si5", "group": "SiH₃, which leaves", "length_ang": 2.4, "bond_order": 0.93, "charge": 0.41}, {"atoms": "Ge2–O1", "group": "OH", "length_ang": 1.867, "bond_order": 0.66, "charge": -0.83, "hydrogen_bonds_accepted": 2, "angle_from_the_leaving_atom": 114}, {"atoms": "Ge2–O3", "group": "OH", "length_ang": 1.932, "bond_order": 0.57, "charge": -0.95, "hydrogen_bonds_accepted": 0, "angle_from_the_leaving_atom": 92}, {"atoms": "Ge2–Si4", "group": "SiH₃", "length_ang": 2.403, "bond_order": 0.92, "charge": 0.39, "angle_from_the_leaving_atom": 128}, {"atoms": "Ge2–O7", "group": "O(O)", "length_ang": 2.137, "bond_order": 0.34, "charge": -0.51, "hydrogen_bonds_accepted": 2, "angle_from_the_leaving_atom": 91}]}, {"point": "saddle 1", "what": "Between the two ends of its descents, Si5–O7 forms and Ge2–O7 breaks.", "unstable_mode_per_cm": "56i", "that_mode_mostly_changes": ["Si5–O7"], "free_energy_at_25_C_kJ_per_mol": {"r²SCAN-D4": 32.7, "LC-ωPBE-D3(BJ)": 43.0, "CCSD(T)": 40.9}, "centre": "Ge2", "centre's_charge": 0.83, "centre's_neighbours": [{"atoms": "Ge2–Si5", "group": "SiH₃(O), which leaves", "length_ang": 2.388, "bond_order": 0.92, "charge": 0.46}, {"atoms": "Ge2–O1", "group": "OH", "length_ang": 1.858, "bond_order": 0.67, "charge": -0.82, "hydrogen_bonds_accepted": 2, "angle_from_the_leaving_atom": 110}, {"atoms": "Ge2–O3", "group": "OH", "length_ang": 1.841, "bond_order": 0.73, "charge": -0.89, "hydrogen_bonds_accepted": 0, "angle_from_the_leaving_atom": 113}, {"atoms": "Ge2–Si4", "group": "SiH₃", "length_ang": 2.405, "bond_order": 0.95, "charge": 0.41, "angle_from_the_leaving_atom": 121}, {"atoms": "Ge2–O7", "group": "O(O)(Si)", "length_ang": 2.863, "bond_order": 0.07, "charge": -0.55, "hydrogen_bonds_accepted": 2, "angle_from_the_leaving_atom": 55}], "other_changing_bonds": [{"atoms": "Si5–O7", "length_ang": 2.445, "bond_order": 0.12}]}, {"point": "intermediate 2", "what": "an intermediate with the bond whole", "molecules": "GeSi₂H₉O₄⁻ + 3 H₂O", "free_energy_at_25_C_kJ_per_mol": {"r²SCAN-D4": 11.4, "LC-ωPBE-D3(BJ)": 28.8, "CCSD(T)": 24.3}, "centre": "Ge2", "centre's_charge": 0.76, "centre's_neighbours": [{"atoms": "Ge2–Si5", "group": "SiH₃(O), which leaves", "length_ang": 2.441, "bond_order": 0.84, "charge": 0.59}, {"atoms": "Ge2–O1", "group": "OH", "length_ang": 1.852, "bond_order": 0.71, "charge": -0.87, "hydrogen_bonds_accepted": 1, "angle_from_the_leaving_atom": 114}, {"atoms": "Ge2–O3", "group": "OH", "length_ang": 1.853, "bond_order": 0.71, "charge": -0.9, "hydrogen_bonds_accepted": 0, "angle_from_the_leaving_atom": 108}, {"atoms": "Ge2–Si4", "group": "SiH₃", "length_ang": 2.41, "bond_order": 0.95, "charge": 0.4, "angle_from_the_leaving_atom": 127}]}, {"point": "saddle 2", "what": "Between the two ends of its descents, Ge2–Si5 breaks.", "unstable_mode_per_cm": "48i", "that_mode_mostly_changes": ["Ge2–Si5"], "free_energy_at_25_C_kJ_per_mol": {"r²SCAN-D4": 18.6, "LC-ωPBE-D3(BJ)": 56.9, "CCSD(T)": 28.5}, "centre": "Ge2", "centre's_charge": 0.52, "centre's_neighbours": [{"atoms": "Ge2–Si5", "group": "SiH₃(O), which leaves", "length_ang": 2.936, "bond_order": 0.3, "charge": 0.88}, {"atoms": "Ge2–O1", "group": "OH", "length_ang": 1.899, "bond_order": 0.7, "charge": -0.92, "hydrogen_bonds_accepted": 0, "angle_from_the_leaving_atom": 109}, {"atoms": "Ge2–O3", "group": "OH", "length_ang": 1.941, "bond_order": 0.61, "charge": -0.81, "hydrogen_bonds_accepted": 2, "angle_from_the_leaving_atom": 103}, {"atoms": "Ge2–Si4", "group": "SiH₃", "length_ang": 2.47, "bond_order": 0.94, "charge": 0.32, "angle_from_the_leaving_atom": 147}]}, {"point": "intermediate 3", "what": "an intermediate with the bond broken and nothing in its place", "molecules": "GeSiH₅O₂⁻ + SiH₄O₂ + 3 H₂O", "free_energy_at_25_C_kJ_per_mol": {"r²SCAN-D4": 0.7, "LC-ωPBE-D3(BJ)": 33.3, "CCSD(T)": 1.7}, "centre": "Ge2", "centre's_charge": 0.36, "centre's_neighbours": [{"atoms": "Ge2–Si5", "group": "SiH₃(O), which leaves", "length_ang": 5.023, "bond_order": 0, "charge": 1.01}, {"atoms": "Ge2–O1", "group": "OH", "length_ang": 1.934, "bond_order": 0.66, "charge": -0.86, "hydrogen_bonds_accepted": 1, "angle_from_the_leaving_atom": 58}, {"atoms": "Ge2–O3", "group": "OH", "length_ang": 1.953, "bond_order": 0.64, "charge": -0.84, "hydrogen_bonds_accepted": 1, "angle_from_the_leaving_atom": 57}, {"atoms": "Ge2–Si4", "group": "SiH₃", "length_ang": 2.511, "bond_order": 0.96, "charge": 0.28, "angle_from_the_leaving_atom": 59}]}, {"point": "saddle 3", "what": "Between the two ends of its descents, Ge2–O6 forms and O6–O7 breaks.", "unstable_mode_per_cm": "221i", "that_mode_mostly_changes": ["O6–O7", "Ge2–O6"], "free_energy_at_25_C_kJ_per_mol": {"r²SCAN-D4": 13.7, "LC-ωPBE-D3(BJ)": 78.6, "CCSD(T)": 34.9}, "centre": "Ge2", "centre's_charge": 0.55, "centre's_neighbours": [{"atoms": "Ge2–Si5", "group": "SiH₃(O), which leaves", "length_ang": 3.015, "bond_order": 0.24, "charge": 0.91}, {"atoms": "Ge2–O1", "group": "OH", "length_ang": 1.917, "bond_order": 0.64, "charge": -0.88, "hydrogen_bonds_accepted": 1, "angle_from_the_leaving_atom": 120}, {"atoms": "Ge2–O3", "group": "OH", "length_ang": 1.907, "bond_order": 0.67, "charge": -0.85, "hydrogen_bonds_accepted": 1, "angle_from_the_leaving_atom": 98}, {"atoms": "Ge2–Si4", "group": "SiH₃", "length_ang": 2.488, "bond_order": 0.9, "charge": 0.29, "angle_from_the_leaving_atom": 139}, {"atoms": "Ge2–O6", "group": "O(O)(Si)", "length_ang": 2.574, "bond_order": 0.15, "charge": -0.57, "hydrogen_bonds_accepted": 0, "angle_from_the_leaving_atom": 34}], "other_changing_bonds": [{"atoms": "O6–O7", "length_ang": 1.562, "bond_order": 0.89}]}, {"point": "the products' complex", "molecules": "GeSiH₆O₃ + SiH₃O⁻ + 3 H₂O", "free_energy_at_25_C_kJ_per_mol": {"r²SCAN-D4": -448.6, "LC-ωPBE-D3(BJ)": -436.5, "CCSD(T)": -452.7}, "centre": "Ge2", "centre's_charge": 1.3, "centre's_neighbours": [{"atoms": "Ge2–Si5", "group": "SiH₃(O), which leaves", "length_ang": 5.086, "bond_order": 0, "charge": 1.02}, {"atoms": "Ge2–O1", "group": "OH", "length_ang": 1.812, "bond_order": 0.73, "charge": -0.88, "hydrogen_bonds_accepted": 1}, {"atoms": "Ge2–O3", "group": "OH", "length_ang": 1.791, "bond_order": 0.8, "charge": -0.91, "hydrogen_bonds_accepted": 0}, {"atoms": "Ge2–Si4", "group": "SiH₃", "length_ang": 2.388, "bond_order": 0.94, "charge": 0.43}, {"atoms": "Ge2–O7", "group": "OH", "length_ang": 1.803, "bond_order": 0.77, "charge": -0.91, "hydrogen_bonds_accepted": 0}]}], "barrier": {"at_25_C_kJ_per_mol": {"ωB97M-V": 40.0, "PBE0-D3(BJ)": 40.4, "r²SCAN-D4": 32.7, "LC-ωPBE-D3(BJ)": 78.6, "CCSD(T)": 40.9, "ωB97M-V in C-PCM": 40.7}, "range_over_the_methods_kJ_per_mol": 45.9, "that_range_as_percent_of_ωB97M-V's_barrier": 115, "by_ωB97M-V_it_runs": "from intermediate 3 to saddle 3", "its_parts_by_ωB97M-V_kJ_per_mol": {"energy_in_a_vacuum": 53.1, "the_continuum": -9.5, "zero_point_energy": -4.8, "thermal_enthalpy": 0.1, "minus_T_times_entropy": 1.1}, "the_same_rise_by_the_structures'_B3LYP-D4_kJ_per_mol": 33.3}, "rates": [{"celsius": 25, "barrier_by_ωB97M-V_kJ_per_mol": 40.0, "log10_of_the_rate_per_second_with_1_mol_per_L_of_etchant": {"ωB97M-V": 5.8, "PBE0-D3(BJ)": 5.7, "r²SCAN-D4": 7.1, "LC-ωPBE-D3(BJ)": -1.0, "CCSD(T)": 5.6, "ωB97M-V in C-PCM": 5.7}, "log10_of_the_dilute_rate_constant_from_the_separate_reactants_by_ωB97M-V_L_per_mol_s": 6.3}, {"celsius": 80, "barrier_by_ωB97M-V_kJ_per_mol": 49.3, "log10_of_the_rate_per_second_with_1_mol_per_L_of_etchant": {"ωB97M-V": 5.6, "PBE0-D3(BJ)": 5.1, "r²SCAN-D4": 6.2, "LC-ωPBE-D3(BJ)": -0.6, "CCSD(T)": 5.0, "ωB97M-V in C-PCM": 6.3}}], "another_path": {"mechanism": "oxidation in several steps", "points": ["the reactants' complex", {"point": "saddle 4", "what": "Between the two ends of its descents, Si5–O7 forms.", "unstable_mode_per_cm": "50i", "that_mode_mostly_changes": ["Si5–O7"], "free_energy_at_25_C_kJ_per_mol": {"ωB97M-V": 35.9, "r²SCAN-D4": 28.9, "LC-ωPBE-D3(BJ)": 42.8, "CCSD(T)": 42.4}, "centre": "Ge2", "centre's_charge": 0.84, "centre's_neighbours": [{"atoms": "Ge2–Si5", "group": "SiH₃, which leaves", "length_ang": 2.412, "bond_order": 0.92, "charge": 0.43}, {"atoms": "Ge2–O1", "group": "OH", "length_ang": 1.822, "bond_order": 0.76, "charge": -0.91, "hydrogen_bonds_accepted": 0, "angle_from_the_leaving_atom": 112}, {"atoms": "Ge2–O3", "group": "OH", "length_ang": 1.833, "bond_order": 0.73, "charge": -0.87, "hydrogen_bonds_accepted": 1, "angle_from_the_leaving_atom": 113}, {"atoms": "Ge2–Si4", "group": "SiH₃", "length_ang": 2.403, "bond_order": 0.95, "charge": 0.41, "angle_from_the_leaving_atom": 118}], "other_changing_bonds": [{"atoms": "Si5–O7", "length_ang": 2.553, "bond_order": 0.11}]}, "intermediate 2", {"point": "saddle 5", "what": "Between the two ends of its descents, Ge2–O6 forms, Ge2–Si5 breaks, O6–O7 breaks, H22 moves from O9 to O7 and H25 moves from O1 to O9.", "unstable_mode_per_cm": "306i", "that_mode_mostly_changes": ["O6–O7", "Ge2–O6"], "free_energy_at_25_C_kJ_per_mol": {"ωB97M-V": 39.2, "r²SCAN-D4": 5.4, "LC-ωPBE-D3(BJ)": 75.6, "CCSD(T)": 31.6}, "centre": "Ge2", "centre's_charge": 0.65, "centre's_neighbours": [{"atoms": "Ge2–Si5", "group": "SiH₃(O), which leaves", "length_ang": 2.767, "bond_order": 0.4, "charge": 0.83}, {"atoms": "Ge2–O1", "group": "OH", "length_ang": 1.861, "bond_order": 0.73, "charge": -0.92, "hydrogen_bonds_accepted": 0, "angle_from_the_leaving_atom": 119}, {"atoms": "Ge2–O3", "group": "OH", "length_ang": 1.909, "bond_order": 0.62, "charge": -0.87, "hydrogen_bonds_accepted": 1, "angle_from_the_leaving_atom": 120}, {"atoms": "Ge2–Si4", "group": "SiH₃", "length_ang": 2.46, "bond_order": 0.91, "charge": 0.32, "angle_from_the_leaving_atom": 119}, {"atoms": "Ge2–O6", "group": "O(O)(Si)", "length_ang": 2.658, "bond_order": 0.14, "charge": -0.58, "hydrogen_bonds_accepted": 1, "angle_from_the_leaving_atom": 37}], "other_changing_bonds": [{"atoms": "O6–O7", "length_ang": 1.598, "bond_order": 0.85}]}, "the products' complex"], "barrier_at_25_C_kJ_per_mol": {"ωB97M-V": 39.2, "PBE0-D3(BJ)": 35.6, "r²SCAN-D4": 28.9, "LC-ωPBE-D3(BJ)": 75.6, "CCSD(T)": 42.4, "ωB97M-V in C-PCM": 26.3}}, "a_third_path": {"mechanism": "oxidation in several steps", "points": ["the reactants' complex", "held point 1", "intermediate 1", "saddle 1", "intermediate 2", "saddle 5", "the products' complex"], "barrier_at_25_C_kJ_per_mol": {"ωB97M-V": 39.2, "PBE0-D3(BJ)": 39.9, "r²SCAN-D4": 32.7, "LC-ωPBE-D3(BJ)": 75.6, "CCSD(T)": 40.9, "ωB97M-V in C-PCM": 32.8}}, "other_minima": [{"point": "intermediate 4", "what": "an intermediate with the bond broken and nothing in its place", "molecules": "GeSiH₆O₂ + SiH₃O₂⁻ + 3 H₂O", "free_energy_at_25_C_kJ_per_mol": {"ωB97M-V": 10.8, "r²SCAN-D4": 11.7, "LC-ωPBE-D3(BJ)": 47.9, "CCSD(T)": 17.2}, "centre": "Ge2", "centre's_charge": 0.38, "centre's_neighbours": [{"atoms": "Ge2–Si5", "group": "SiH₃(O), which leaves", "length_ang": 5.093, "bond_order": 0, "charge": 1.01}, {"atoms": "Ge2–O1", "group": "OH", "length_ang": 1.903, "bond_order": 0.72, "charge": -0.87, "hydrogen_bonds_accepted": 1, "angle_from_the_leaving_atom": 56}, {"atoms": "Ge2–O3", "group": "OH₂", "length_ang": 2.065, "bond_order": 0.5, "charge": -0.72, "hydrogen_bonds_accepted": 0, "angle_from_the_leaving_atom": 64}, {"atoms": "Ge2–Si4", "group": "SiH₃", "length_ang": 2.52, "bond_order": 0.97, "charge": 0.29, "angle_from_the_leaving_atom": 53}]}], "net_reaction": {"about": "That bond's reaction with the neutral reagent, between separate molecules in the continuum with no explicit water, each at 1 mol/L but for water, which is pure. The path's own products may differ from these, as by taking up water. Against eight measured equilibria, ωB97M-V's net reactions are 28 kJ/mol (109%) too favourable for the four in which HF replaces a borate's OH, and 6 (47%) off on average for the rest.", "smiles": "OO + [OH][Ge]([OH])([SiH3])[SiH3] >> O + [OH][Ge]([OH])([SiH3])[O][SiH3]", "free_energy_at_25_C_kJ_per_mol": {"ωB97M-V": -456.6, "r²SCAN-D4": -448.8, "LC-ωPBE-D3(BJ)": -449.6, "CCSD(T)": -465.3}}, "other_saddles_or_held_points": {"about": "These are the structures' own B3LYP-D4 energies, with no thermal terms, above the reactants' complex. None is on the paths above.", "list": [{"between": ["intermediate 4", "intermediate 3"], "is_a_saddle": true, "energy_kJ_per_mol": -35.3, "changing_bonds_ang": ["O–H 1.17", "O–H 1.25"]}]}, "starts_in_the_search": 8645, "series": ["Ge–SiH₃, with OH or SiH₃ on the centre, in which what changes is the number of SiH₃ groups on the centre", "Ge(SiH₃)–SiH₃, with H or OH on the centre, in which what changes is the number of OH groups on the centre", "Ge(SiH₃)–SiH₃, with OH or F on the centre, in which what changes is the number of F groups on the centre", "M(OH)₂ with two M′H₃ groups, one of which leaves, in which what changes is the elements M and M′", "Ge(SiH₃)(OH)₂–SiH₃ with each etchant"], "structures_ang": {"the separate cluster": ["O -0.869 -1.745 0.795", "Ge -0.064 -0.153 0.389", "O 0.074 0.758 1.970", "Si 2.197 -0.765 -0.128", "Si -1.464 1.079 -1.136", "H -1.830 -1.659 0.901", "H -0.764 1.171 2.234", "H 2.761 -1.532 1.010", "H 2.994 0.466 -0.354", "H 2.204 -1.599 -1.355", "H -0.835 2.392 -1.423", "H -1.609 0.303 -2.392", "H -2.795 1.282 -0.510"], "the reactants' complex": ["O -0.738 0.103 -1.994", "Ge -0.787 1.013 -0.420", "O -1.602 -0.118 0.765", "Si -2.401 2.738 -0.860", "Si 1.427 1.663 0.278", "O 2.989 -1.384 0.799", "O 1.565 -1.138 0.609", "O -1.828 -2.706 -0.320", "O 0.686 -2.203 -1.523", "O 0.127 -0.997 2.718", "H -0.179 -0.710 -1.930", "H -1.015 -0.384 1.517", "H -3.699 2.124 -1.244", "H -1.928 3.611 -1.964", "H -2.594 3.564 0.360", "H 1.451 3.144 0.060", "H 1.685 1.453 1.720", "H 2.499 1.109 -0.584", "H 3.401 -0.657 0.300", "H -0.981 -2.722 -0.811", "H -1.839 -1.800 0.063", "H 1.397 -2.555 -2.078", "H 1.126 -1.817 -0.672", "H 0.801 -1.074 1.952", "H 0.437 -0.257 3.260"], "held point 1": ["O 0.851 1.074 -1.359", "Ge 1.503 0.313 0.196", "O 3.072 1.257 0.440", "Si -0.008 0.825 1.977", "Si 2.423 -1.863 -0.273", "O -1.093 -0.811 -1.735", "O -1.170 -0.731 -0.273", "O -3.150 0.931 -0.262", "O -1.371 2.794 -1.393", "O -0.917 -3.161 0.619", "H 1.555 1.198 -2.016", "H 2.913 2.161 0.753", "H -0.715 -0.396 2.426", "H -0.968 1.870 1.556", "H 0.787 1.354 3.120", "H 3.788 -1.666 -0.824", "H 2.510 -2.644 0.986", "H 1.589 -2.588 -1.260", "H -0.402 -0.133 -1.910", "H -3.364 1.175 0.650", "H -2.391 0.251 -0.186", "H -0.557 2.246 -1.389", "H -2.049 2.203 -0.992", "H -1.805 -3.436 0.887", "H -1.033 -2.218 0.261"], "intermediate 1": ["O 0.641 1.055 -1.599", "Ge 1.097 0.178 -0.015", "O 2.782 1.113 0.124", "Si 0.146 1.046 2.014", "Si 2.187 -1.934 -0.353", "O -0.850 -1.212 -1.746", "O -0.812 -0.711 -0.379", "O -3.061 0.710 -0.279", "O -1.435 2.841 -1.159", "O -1.440 -2.746 1.255", "H 1.440 1.436 -1.996", "H 2.659 2.070 0.221", "H -1.261 0.637 2.247", "H 0.217 2.531 1.977", "H 0.971 0.573 3.158", "H 3.329 -2.067 0.592", "H 1.275 -3.086 -0.147", "H 2.732 -1.997 -1.736", "H -0.436 -0.459 -2.220", "H -3.312 0.788 0.653", "H -2.228 0.154 -0.273", "H -0.655 2.270 -1.347", "H -2.101 2.198 -0.830", "H -0.702 -3.371 1.210", "H -1.184 -2.015 0.629"], "saddle 1": ["O 0.778 1.268 -1.388", "Ge 1.488 0.636 0.209", "O 3.143 1.442 0.219", "Si 0.370 1.822 1.977", "Si 1.597 -1.750 0.184", "O -0.770 -0.914 -1.882", "O -0.681 -1.118 -0.438", "O -2.812 0.288 0.146", "O -1.689 2.553 -1.060", "O -1.875 -3.454 -0.162", "H 1.478 1.545 -2.002", "H 3.809 0.905 -0.239", "H -1.002 1.309 2.199", "H 0.323 3.271 1.660", "H 1.166 1.621 3.216", "H 3.016 -2.052 0.599", "H 0.789 -2.353 1.271", "H 1.481 -2.382 -1.149", "H -0.244 -0.086 -1.980", "H -2.844 0.427 1.103", "H -1.983 -0.272 -0.007", "H -2.149 1.799 -0.623", "H -0.796 2.194 -1.249", "H -1.197 -4.123 -0.333", "H -1.398 -2.574 -0.270"], "intermediate 2": ["O -0.696 -0.987 1.185", "Ge -1.446 0.144 -0.075", "O -2.993 -0.760 -0.550", "Si -2.324 1.886 1.339", "Si -0.095 0.438 -2.088", "O 1.425 0.817 -1.049", "O 1.231 1.901 -0.098", "O 1.331 0.472 2.235", "O 0.849 -2.940 -0.007", "O 2.940 -1.204 -0.170", "H -0.193 -1.718 0.749", "H -2.915 -1.077 -1.464", "H -3.383 1.360 2.244", "H -1.248 2.485 2.171", "H -2.920 2.959 0.499", "H -1.320 -0.059 -2.917", "H 0.842 -0.577 -2.679", "H -0.131 1.830 -2.635", "H 1.304 1.434 0.776", "H 0.984 0.993 2.974", "H 0.577 -0.112 1.955", "H 1.656 -2.375 -0.119", "H 0.537 -3.109 -0.909", "H 2.413 -0.418 -0.488", "H 3.575 -1.385 -0.879"], "saddle 2": ["O 1.017 0.610 -2.957", "Ge -0.146 0.716 -1.460", "O 0.082 -1.109 -0.841", "Si -2.196 0.294 -2.773", "Si 1.138 2.299 0.653", "O -0.182 1.428 1.322", "O -0.173 1.418 2.811", "O 2.064 -1.530 0.935", "O 0.180 -1.239 2.956", "O -1.760 -1.753 1.041", "H 1.898 0.920 -2.696", "H 0.072 -1.750 -1.569", "H -2.100 -0.893 -3.680", "H -2.576 1.454 -3.635", "H -3.367 0.044 -1.880", "H 0.815 3.464 -0.206", "H 2.280 1.519 0.105", "H 1.689 2.913 1.902", "H -0.038 0.437 2.957", "H 2.698 -0.803 0.845", "H 1.382 -1.364 0.227", "H 0.948 -1.343 2.345", "H -0.583 -1.501 2.388", "H -2.020 -2.676 0.908", "H -1.120 -1.555 0.304"], "intermediate 3": ["O -0.534 0.034 1.737", "Ge -1.958 -0.873 0.795", "O -1.006 -1.037 -0.903", "Si -3.096 1.243 0.066", "Si 0.641 2.906 -1.255", "O 1.018 0.416 -1.277", "O 0.835 1.507 -0.328", "O 0.561 -3.412 -0.898", "O 2.503 -1.654 -0.023", "O 1.429 -1.553 2.503", "H -0.113 0.702 1.162", "H 0.147 -0.154 -1.130", "H -3.812 1.139 -1.248", "H -2.220 2.453 -0.058", "H -4.160 1.653 1.041", "H -0.507 2.764 -2.176", "H 0.411 3.952 -0.235", "H 1.881 3.163 -2.022", "H -0.585 -1.924 -0.930", "H 1.316 -2.860 -0.575", "H 0.673 -0.938 2.253", "H 2.104 -0.864 -0.446", "H 2.205 -1.603 0.918", "H 1.935 -1.077 3.178", "H 0.332 -3.983 -0.149"], "saddle 3": ["O -1.707 -0.987 -0.337", "Ge -0.739 0.368 -1.285", "O 0.905 -0.591 -1.387", "Si -1.590 -0.245 -3.542", "Si 0.278 2.789 0.195", "O 0.282 1.239 0.911", "O 1.213 1.185 2.165", "O -0.632 -0.463 3.571", "O 2.181 -1.034 0.904", "O -0.251 -2.368 1.526", "H -2.322 -0.554 0.277", "H 0.858 -1.393 -1.929", "H -0.934 0.531 -4.638", "H -3.053 0.038 -3.657", "H -1.413 -1.691 -3.888", "H -1.056 3.404 0.002", "H 1.102 2.920 -1.032", "H 0.952 3.617 1.237", "H 1.744 0.409 1.848", "H -0.573 -1.194 2.915", "H -0.013 0.203 3.204", "H 1.775 -0.866 0.003", "H 3.085 -1.340 0.745", "H 0.671 -2.073 1.377", "H -0.764 -1.905 0.814"], "the products' complex": ["O 1.615 -1.243 0.216", "Ge -0.010 -1.743 -0.411", "O -0.577 -0.461 -1.524", "Si 0.052 -3.890 -1.453", "Si -1.160 3.190 -0.869", "O -0.454 1.862 -0.285", "O -1.107 -1.808 1.018", "O 1.411 -0.316 2.884", "O -1.032 0.771 2.010", "O 2.121 1.367 -0.368", "H 1.849 -0.317 -0.064", "H 2.417 1.509 -1.279", "H -1.328 -4.275 -1.835", "H 0.916 -3.802 -2.654", "H 0.610 -4.863 -0.484", "H -0.173 4.263 -1.207", "H -2.124 3.795 0.102", "H -1.935 2.925 -2.121", "H -0.562 0.445 -1.078", "H 0.558 0.146 2.739", "H 1.149 1.631 -0.362", "H -0.849 1.255 1.139", "H -1.781 1.224 2.426", "H 1.566 -0.744 2.014", "H -1.172 -0.919 1.446"], "saddle 4": ["O -0.767 0.072 -1.992", "Ge -0.786 0.989 -0.417", "O -1.639 -0.122 0.765", "Si -2.361 2.748 -0.865", "Si 1.440 1.593 0.287", "O 2.985 -1.244 0.794", "O 1.579 -0.940 0.568", "O -1.842 -2.726 -0.298", "O 0.688 -2.222 -1.461", "O 0.107 -1.081 2.673", "H -0.212 -0.741 -1.927", "H -1.056 -0.413 1.509", "H -3.673 2.165 -1.251", "H -1.869 3.610 -1.970", "H -2.541 3.583 0.351", "H 1.401 3.084 0.079", "H 1.721 1.445 1.732", "H 2.538 1.152 -0.609", "H 3.437 -0.627 0.190", "H -0.981 -2.740 -0.765", "H -1.871 -1.815 0.071", "H 1.405 -2.576 -2.006", "H 1.125 -1.755 -0.657", "H 0.785 -1.056 1.914", "H 0.386 -0.385 3.286"], "saddle 5": ["O -1.336 -1.738 -0.942", "Ge -0.549 -1.187 0.651", "O -1.606 0.389 0.858", "Si -1.767 -2.699 2.162", "Si 2.210 -1.042 0.803", "O 1.557 0.200 -0.187", "O 2.672 1.204 -0.736", "O 0.920 3.321 -0.986", "O 0.180 0.038 -2.660", "O -1.405 1.924 -1.321", "H 0.856 3.828 -0.163", "H -1.259 0.925 1.588", "H -1.646 -2.239 3.576", "H -1.237 -4.094 2.117", "H -3.225 -2.772 1.848", "H 2.025 -0.969 2.281", "H 2.169 -2.469 0.368", "H 3.665 -0.707 0.633", "H 2.072 1.989 -0.818", "H 0.038 2.883 -1.086", "H -1.547 1.370 -0.499", "H 0.800 0.017 -1.902", "H -0.446 0.745 -2.396", "H -2.252 2.355 -1.509", "H -0.888 -1.273 -1.678"], "intermediate 4": ["O -0.647 0.298 1.850", "Ge -2.261 -0.348 1.076", "O -1.286 -1.260 -0.499", "Si -2.715 1.664 -0.372", "Si 1.155 2.485 -1.424", "O 0.690 0.038 -1.290", "O 0.627 1.243 -0.439", "O -0.236 -3.505 0.615", "O 2.693 -1.171 -0.080", "O 1.147 -1.741 2.145", "H -0.142 0.807 1.182", "H -0.440 -0.707 -0.853", "H -2.298 1.532 -1.802", "H -2.081 2.924 0.129", "H -4.182 1.967 -0.425", "H 0.280 2.641 -2.608", "H 1.084 3.685 -0.556", "H 2.550 2.241 -1.862", "H -0.937 -2.132 -0.171", "H -0.896 -3.977 1.144", "H 1.788 -1.523 1.426", "H 1.955 -0.702 -0.583", "H 3.391 -0.508 0.028", "H 0.486 -1.000 2.104", "H 0.275 -2.951 1.265"]}, "run_times": ["search by a learned potential (OrbMol-v2) plus a model of solvation (25 atoms): 542 s on 32 vCPUs (AMD EPYC).", "convergence of saddles, with the descents to their ends, by B3LYP-D4 in C-PCM water, in PySCF, 7 runs (25 atoms): 350 to 879 s each on 8 vCPUs (AMD EPYC, Intel Xeon).", "relaxation of the lowest candidates by B3LYP-D4 in C-PCM water, in PySCF, 7 runs (25 atoms): 78 to 1,160 s each on 8 vCPUs (AMD EPYC, Intel Xeon).", "vibrations by B3LYP-D4 in C-PCM water, in PySCF, 14 runs (13 to 25 atoms): 110 to 962 s each on 16 vCPUs (AMD EPYC, Intel Xeon).", "def2-TZVPD single points in PySCF, in four functionals in SMD water, and in ωB97M-V also in C-PCM and a vacuum, 17 runs (3 to 25 atoms): 18 to 1,293 s each on 4 vCPUs (AMD EPYC, Intel Xeon).", "search by a learned potential (OrbMol-v2) plus a model of solvation, 3 runs (12 to 14 atoms): 35 to 329 s each on 16 vCPUs (AMD EPYC).", "relaxation of the lowest candidates by B3LYP-D4 in C-PCM water, in PySCF, 5 runs (3 to 14 atoms): 17 to 191 s each on 4 vCPUs (AMD EPYC).", "vibrations by B3LYP-D4 in C-PCM water, in PySCF, 3 runs (3 to 12 atoms): 7 to 170 s each on 4 vCPUs (AMD EPYC).", "search by a learned potential (OrbMol-v2) plus a model of solvation, 2 runs (3 to 4 atoms): 10 to 60 s each on 4 vCPUs (AMD EPYC)."]}